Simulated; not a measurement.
{"formula": "La2TlGe2", "space_group": "P4/mbm", "property": "relaxed structure and formation energy", "method": {"name": "r²SCAN", "program": "dft", "known_error": "On alloys and other crystals with few anions or none in our tests, it missed measured formation enthalpies by 0.05 eV per atom and volumes by 1.5% on average. Its competing phases and elements may have used any of our builds. Put on one zero, their energies agreed within 0.13 meV per atom in nine of ten, but about one magnetic run in fifty ended in another state."}, "notes": ["A learned potential took the relaxation's first steps, and DFT finished it. No distortion of lower symmetry was looked for, except any that an order of spins or orbitals brings, so the crystal may be unstable against one.", "The values with spin–orbit coupling rest on a further run, with no atom moved. All the others leave it out.", "The hull is built from a list of measured and predicted phases of these elements, in the same method. Most of those were relaxed by a learned potential and then loosely by DFT, which in a few left the potential's cell as it was.", "Without spin–orbit coupling, which lowers free atoms of Tl, Pb, Bi and Po, the cohesive energy is too high.", "The states at the Fermi level are averaged over about 0.1 eV.", "The formation energy is relative to double hcp La, hcp Tl and diamond Ge.", "Our list of phases has no other structure of this formula, so none was compared."], "structure": {"cell": {"a": 7.896, "c": 4.357}, "sites": [["La", "4g", 0.1815, 0.6815, 0], ["Tl", "2b", 0, 0, 0.5], ["Ge", "4h", 0.388, 0.888, 0.5]], "relaxed_in": "r²SCAN", "before_relaxation": {"source": "a calculated one from the Alexandria database", "space_group": "P4/mbm", "cell": {"a": 7.888, "c": 4.377}, "sites": [["La", "4g", 0.1809, 0.6809, 0], ["Tl", "2b", 0, 0, 0.5], ["Ge", "4h", 0.3863, 0.8863, 0.5]]}}, "values": {"formation_energy_eV_per_atom": -0.819, "energy_above_hull_meV_per_atom": 0, "cohesive_energy_eV_per_atom": 4.36, "band_gap_eV": 0.0, "states_at_fermi_level_per_eV_per_atom": 0.41, "unenhanced_sommerfeld_coefficient_mJ_per_K2_per_mol_of_atoms": 0.98, "density_g_per_cm3": 7.67, "volume_Å3_per_atom": 27.16, "magnetic_order": "none", "formation_energy_with_spin_orbit_eV_per_atom": -0.829, "band_gap_with_spin_orbit_eV": 0.0, "states_at_fermi_level_with_spin_orbit_per_eV_per_atom": 0.44, "dimensions_of_bonding": 3, "is_polar": false, "nearest_neighbours_Å": {"Ge–Ge": 2.5, "La–Ge": 3.17, "Tl–Ge": 3.19}, "neighbours": {"La": "6 Ge (2 at 3.17 and 4 at 3.23 Å) and 4 Tl at 3.62 Å", "Tl": "4 Ge at 3.19 Å and 8 La at 3.62 Å", "Ge": "1 Ge at 2.50 Å, 6 La (2 at 3.17 and 4 at 3.23 Å) and 2 Tl at 3.19 Å"}, "lowest_mixture_of_other_formulas": [{"formula": "LaGe", "space_group": "Cmcm", "share_of_atoms": 0.467, "formation_energy_eV_per_atom": -0.942, "structure_is_from": "the Materials Project"}, {"formula": "La3Ge5", "space_group": "Fdd2", "share_of_atoms": 0.267, "formation_energy_eV_per_atom": -0.855, "structure_is_from": "the Materials Project"}, {"formula": "LaTl3", "space_group": "Pm-3m", "share_of_atoms": 0.267, "formation_energy_eV_per_atom": -0.429, "structure_is_from": "the Materials Project"}], "energy_above_that_mixture_meV_per_atom": -37}, "notes_on_the_results": {"notes": ["The relaxed crystal is itself among the listed phases, one built by analogy with a form of La₂InGe₂.", "No lower state came from starting with parallel or opposed spins."]}, "run_times": {"relaxation_and_ground_state": ["The learned potential PET-MAD, first guess at the structure, which DFT may not use (10 atoms): 15 s on 4 vCPUs (AMD EPYC).", "r²SCAN single point, 8 runs (10 atoms): from 15 s (128 k-points, light settings) to 60 s (128 k-points, spin-polarised, light settings) on 4 vCPUs (Intel Xeon), summing to 4.0 min.", "r²SCAN single point, 3 runs (20 atoms, 64 k-points, spin-polarised, light settings): 6 to 14 s each on 16 vCPUs, summing to 32 s.", "r²SCAN relaxation (10 atoms, 160 k-points, 4 steps): 9 s on 16 vCPUs (Intel Xeon).", "r²SCAN single point with band energies (10 atoms, 160 k-points, bands at 90 k-points): 5 s on 16 vCPUs (AMD EPYC).", "r²SCAN single point with density of states (10 atoms, 64 k-points, 512-point k-mesh for the density of states): 40 s on 4 vCPUs (Intel Xeon).", "r²SCAN+SOC single point with density of states (10 atoms, 64 k-points, 512-point k-mesh for the density of states): 11 s on 16 vCPUs (AMD EPYC).", "Together these used 35 vCPU-minutes."]}}